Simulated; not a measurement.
{"formula": "BaCu2P2S6", "space_group": "P-1", "property": "spin–orbit splittings at the band edges", "method": {"name": "r²SCAN with spin–orbit coupling", "program": "dft", "known_error": "In our tests on 11 semiconductors with no atom heavier than tellurium, r²SCAN's split-off energies were typically 5% under the measured ones (in Carrier and Wei, arXiv:cond-mat/0403409), while its gaps are usually too narrow, and its spin splittings have had only one test against measurement (Sakano et al., arXiv:1205.3005)."}, "notes": ["The bands, and so the gap, were made self-consistent with spin–orbit coupling, with no atom moved.", "The crystal has an inversion, which with time reversal keeps every level twofold, so no band's spins are split.", "Coordinates of k are in the reciprocal axes of the conventional cell.", "The remaining notes are on the crystal's structure and ground state.", "r²SCAN puts Cu's and Ag's filled d levels too high, so such a compound's gap is typically 0.6 to 1.1 eV too narrow, and can close."], "structure": {"cell": {"a": 6.139, "b": 6.161, "c": 8.112, "alpha": 70.87, "beta": 80.43, "gamma": 62.43}, "sites": [["Ba", "1a", 0, 0, 0], ["Cu", "2i", 0.2182, 0.0914, 0.3797], ["P", "2i", 0.4997, 0.5032, 0.3581], ["S", "2i", 0.195, 0.8228, 0.6596], ["S", "2i", 0.1921, 0.4873, 0.3172], ["S", "2i", 0.4969, 0.8434, 0.2115]], "relaxed_in": "r²SCAN", "starting_structure": "a calculated one from the Alexandria database"}, "values": {"r²SCAN_gap_without_the_coupling_eV": 2.05, "r²SCAN_gap_with_the_coupling_eV": 2.04, "valence_top_at": "zone-boundary point k = (0.5, 0, 0)", "conduction_bottom_at": "near k = (0.3, −0.27, 0.14)", "valence_spin_splitting_meV": 0, "valence_spin_splitting_coefficient_α_eV_Å": 0, "conduction_spin_splitting_meV": 0, "conduction_spin_splitting_coefficient_α_eV_Å": 0}, "ground_state": {"method": "r²SCAN", "program": "dft", "energy_above_hull_meV_per_atom": 77, "magnetic_order": "none"}, "notes_on_the_results": {"notes": ["Without the coupling, neither edge is a threefold level that lies clear of the other bands, so no split-off energy is given."]}, "run_times": {"this_property": ["r²SCAN+SOC single point with band energies (11 atoms, 40 k-points, with a search for the band edges over many further k-points): 18 s on 16 vCPUs (AMD EPYC)."]}}